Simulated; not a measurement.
{"formula": "LaRu4Sb12", "space_group": "Im-3", "property": "formation and cohesive energy", "units": {"formation energy": "eV per atom", "cohesive energy": "eV per atom"}, "notes": ["These energies are for 0 K, without zero-point motion, and without spin–orbit coupling unless their method names it.", "The starting structure is a calculated one from the Materials Project, with 17 atoms in the primitive cell.", "A method without structure_from relaxed the crystal itself. Its time sums all of its runs on this crystal, with any search of magnetic orders. A method with structure_from starts from that ground state, whose runs its time leaves out, and so does one with relaxed_again_from, which then relaxes the crystal by its own method. Runs on elements and free atoms, which many crystals share, are mostly left out too. Machines differ, so like runs' times can differ severalfold. K-points are counted before symmetry."], "calculated": {"the local density approximation": [{"method": "LDA", "program": "our DFT code", "notes": ["Its PAW files were made for PBE, and in tests two programs' LDA formation energies typically differed by 0.01 eV per atom, and by 0.02 in oxides."], "values": {"formation energy": -0.379}, "vCPU_hours": 0.15, "longest_run": "Our DFT code, LDA single point with band energies (17 atoms, 5×5×5 k-mesh, bands at 43 k-points): 22 s on 4 vCPUs (Intel Xeon)"}], "GGAs": [{"method": "AM05", "program": "VASP 6.6.1", "values": {"formation energy": -0.366}}, {"method": "BLYP", "program": "our DFT code", "values": {"formation energy": -0.223}, "vCPU_hours": 0.16, "longest_run": "Our DFT code, BLYP single point with band energies (17 atoms, 5×5×5 k-mesh, bands at 35 k-points): 28 s on 4 vCPUs (Intel Xeon)"}, {"method": "PBE", "program": "our DFT code", "values": {"formation energy": -0.34}, "vCPU_hours": 0.15, "longest_run": "Our DFT code, PBE single point with band energies (17 atoms, 5×5×5 k-mesh, bands at 35 k-points): 23 s on 4 vCPUs (Intel Xeon)"}, {"method": "PBEsol", "program": "our DFT code", "values": {"formation energy": -0.374}, "vCPU_hours": 0.15, "longest_run": "Our DFT code, PBEsol single point with band energies (17 atoms, 5×5×5 k-mesh, bands at 35 k-points): 23 s on 4 vCPUs (Intel Xeon)"}, {"method": "revPBE", "program": "our DFT code", "values": {"formation energy": -0.328}, "vCPU_hours": 0.17, "longest_run": "Our DFT code, revPBE single point with band energies (17 atoms, 5×5×5 k-mesh, bands at 35 k-points): 26 s on 4 vCPUs (Intel Xeon)"}, {"method": "RPBE", "program": "our DFT code", "values": {"formation energy": -0.325}, "vCPU_hours": 0.15, "longest_run": "Our DFT code, RPBE single point with band energies (17 atoms, 5×5×5 k-mesh, bands at 35 k-points): 23 s on 4 vCPUs (Intel Xeon)"}], "GGAs with dispersion forces": [{"method": "BEEF-vdW", "program": "VASP 6.6.1", "values": {"formation energy": -0.296}}, {"method": "optB86b-vdW", "program": "VASP 6.6.1", "values": {"formation energy": -0.336}}, {"method": "optB88-vdW", "program": "VASP 6.6.1", "values": {"formation energy": -0.316}}, {"method": "PBE+D3", "program": "our DFT code", "values": {"formation energy": -0.379}, "vCPU_hours": 0.17, "longest_run": "Our DFT code, PBE+D3 single point with band energies (17 atoms, 5×5×5 k-mesh, bands at 35 k-points): 27 s on 4 vCPUs (Intel Xeon)"}, {"method": "rev-vdW-DF2", "program": "VASP 6.6.1", "values": {"formation energy": -0.328}}, {"method": "revPBE+D3", "program": "our DFT code", "values": {"formation energy": -0.394}, "vCPU_hours": 0.16, "longest_run": "Our DFT code, revPBE+D3 single point with band energies (17 atoms, 5×5×5 k-mesh, bands at 43 k-points): 28 s on 4 vCPUs (Intel Xeon)"}, {"method": "rVV10", "program": "VASP 6.6.1", "values": {"formation energy": -0.272}}, {"method": "vdW-DF-cx", "program": "VASP 6.6.1", "values": {"formation energy": -0.349}}, {"method": "vdW-DF2", "program": "VASP 6.6.1", "values": {"formation energy": -0.183}}, {"method": "vdW-DF3-opt2", "program": "VASP 6.6.1", "values": {"formation energy": -0.33}}], "meta-GGAs": [{"method": "LAK", "program": "VASP 6.6.1", "values": {"formation energy": -0.357}, "notes_on_the_results": {"notes": ["Its formation energy is from double hcp La (space group P6_3/mmc, antiferromagnetic in LAK, unlike the real metal), hcp Ru (space group P6_3/mmc) and rhombohedral Sb (space group R-3m)."]}}, {"method": "revTPSS", "program": "VASP 6.6.1", "notes": ["In our tests this functional took one or more elements, which it isn't run on, to energies that seem too low by over 0.1 eV per atom. A compound could do the same."], "values": {"formation energy": -0.377}}, {"method": "r²SCAN", "program": "our DFT code", "values": {"formation energy": -0.414, "cohesive energy": 3.92}, "vCPU_hours": 0.2, "longest_run": "Our DFT code, r²SCAN single point (17 atoms, 5×5×5 k-mesh, spin-polarised, light settings): 21 s on 4 vCPUs (AMD EPYC)"}, {"method": "r²SCAN", "program": "VASP 6.6.1", "values": {"formation energy": -0.41, "cohesive energy": 3.91}}, {"method": "r²SCAN+D3", "program": "our DFT code", "values": {"formation energy": -0.434}, "vCPU_hours": 0.22, "longest_run": "Our DFT code, r²SCAN+D3 single point (17 atoms, 3×3×3 k-mesh, spin-polarised): 26 s on 4 vCPUs (Intel Xeon)"}, {"method": "r²SCAN+D4", "program": "our DFT code", "values": {"formation energy": -0.429}, "vCPU_hours": 0.22, "longest_run": "Our DFT code, r²SCAN+D4 single point (17 atoms, 5×5×5 k-mesh, spin-polarised, light settings): 24 s on 4 vCPUs (Intel Xeon)"}, {"method": "r²SCAN+rVV10", "program": "our DFT code", "values": {"formation energy": -0.423, "cohesive energy": 4.22}, "vCPU_hours": 0.33, "longest_run": "Our DFT code, r²SCAN+rVV10 single point (17 atoms, 3×3×3 k-mesh, spin-polarised): 30 s on 4 vCPUs (Intel Xeon)"}, {"method": "SCAN", "program": "VASP 6.6.1", "values": {"formation energy": -0.439}}, {"method": "r²SCAN+rVV10, corrected for spin–orbit coupling", "program": "our DFT code", "structure_from": "r²SCAN+rVV10", "spin_orbit_shift_from": {"formation energy": "r²SCAN+rVV10+SOC in our DFT code"}, "values": {"formation energy": -0.421}, "vCPU_hours": 0.28, "longest_run": "Our DFT code, r²SCAN+rVV10+SOC single point with density of states (17 atoms, 4×4×4 k-mesh, 8×8×8 k-mesh for the density of states): 62 s on 16 vCPUs (Intel Xeon)"}, {"method": "r²SCAN, corrected for spin–orbit coupling", "program": "our DFT code", "structure_from": "r²SCAN", "spin_orbit_shift_from": {"formation energy": "r²SCAN+SOC in our DFT code"}, "values": {"formation energy": -0.412}, "vCPU_hours": 0.15, "longest_run": "Our DFT code, r²SCAN+SOC single point with density of states (17 atoms, 4×4×4 k-mesh, 8×8×8 k-mesh for the density of states): 34 s on 16 vCPUs (AMD EPYC)"}], "hybrid functionals": [{"method": "HSE06", "program": "our DFT code", "values": {"formation energy": -0.504}, "vCPU_hours": 4.3, "longest_run": "Our DFT code, HSE06 relaxation (17 atoms, 3×3×3 k-mesh, 5 steps): 7.7 min on 16 vCPUs (AMD EPYC)"}, {"method": "HSE06+D3", "program": "our DFT code", "values": {"formation energy": -0.563}, "vCPU_hours": 3.7, "longest_run": "Our DFT code, HSE06+D3 relaxation (17 atoms, 3×3×3 k-mesh, 6 steps): 6.0 min on 16 vCPUs (AMD EPYC)"}, {"method": "HSEsol", "program": "our DFT code", "values": {"formation energy": -0.523}, "vCPU_hours": 3.8, "longest_run": "Our DFT code, HSEsol relaxation (17 atoms, 3×3×3 k-mesh, 6 steps): 6.2 min on 16 vCPUs (AMD EPYC)"}, {"method": "PBE0", "program": "our DFT code", "values": {"formation energy": -0.526}, "vCPU_hours": 5.3, "longest_run": "Our DFT code, PBE0 relaxation (17 atoms, 3×3×3 k-mesh, 5 steps): 7.1 min on 16 vCPUs (AMD EPYC)"}, {"method": "r²SCAN0", "program": "our DFT code", "values": {"formation energy": -0.574}, "vCPU_hours": 4.1, "longest_run": "Our DFT code, r²SCAN0 single point (17 atoms, 3×3×3 k-mesh, spin-polarised): 6.5 min on 16 vCPUs (Intel Xeon)"}, {"method": "r²SCANh", "program": "our DFT code", "values": {"formation energy": -0.474}, "vCPU_hours": 5.4, "longest_run": "Our DFT code, r²SCANh single point (17 atoms, 3×3×3 k-mesh, spin-polarised): 11 min on 16 vCPUs (Intel Xeon)"}, {"method": "HSE06, corrected for spin–orbit coupling", "program": "our DFT code", "structure_from": "HSE06", "spin_orbit_shift_from": {"formation energy": "r²SCAN+SOC in our DFT code"}, "values": {"formation energy": -0.501}, "vCPU_hours": 0.16, "longest_run": "Our DFT code, r²SCAN+SOC single point with density of states (17 atoms, 4×4×4 k-mesh, 8×8×8 k-mesh for the density of states): 36 s on 16 vCPUs (AMD EPYC)"}]}, "without_a_value": [{"methods": ["B3LYP in our DFT code"], "why": "It ran, and gave no value of this that we count. Its report says: Elemental Sb couldn't be calculated in B3LYP, so there is no formation energy."}, {"methods": ["OFR2 in VASP"], "why": "Our set-up doesn't run it."}]}